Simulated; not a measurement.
{"series": "on several surfaces: Si(NCO)₄ binds at X–H and loses NCO as HNCO", "what_changes": "the surface", "about": "These values are gathered from the members' own records, and the series may have further members that aren't given here. A pair of members is compared in the methods that have both. The methods disagree on it if two put it in opposite orders, each by more than any stated margin, and it's otherwise too close to tell if one is within that margin. Signs are counted likewise. A percentage is null where the mean size is within the margin. Agreement between methods doesn't show that they're right.", "quantities": [{"quantity": "the barrier from the lowest earlier minimum on the surface to the saddle, in eV", "methods_and_checks": [{"for": ["Si(100)-(2×1), with one H on each dimer atom"], "about": "Plane-wave PAW DFT on slabs in VASP 6.6.1, with no zero-point terms. A learned potential proposed the structures, r²SCAN+rVV10 converged them, and any other method is a single point on those. This sort of step hasn't been checked against measurements. Where 17 of our saddles' energies from the gas were set against experiments, mostly for small molecules on silicon and metals, r²SCAN+rVV10 was off by 0.38 eV on average (70% of their mean size), and too low in 16. On the same structures the error was 0.30 eV (55%) in rev-vdW-DF2, 0.28 eV (51%) in RPBE. These checks, and any counts of repeated searches, are from calculations in our DFT code, another code. On our DFT code's structures for 81 cases, VASP's barriers and energies differed from that code's by a mean 0.016 eV in r²SCAN+rVV10 (1.4% of their mean size), by 0.009 eV or less in HSE06-D3(BJ) and RPBE (under 1%), and by 0.031 eV in rev-vdW-DF2 (3%). In the 38 quickest of 64 cases that were repeated whole, r²SCAN+rVV10's values differed by a median 0.013 eV (1%). But three of those searches ended with another path or site, and had values up to fourfold, or 1.5 eV, apart. RPBE has no dispersion term, so can put a state that dispersion binds, as it does a large adsorbed molecule, far too high. The methods' agreement is therefore also counted without it. A value “on a cluster” is a hybrid's on the slab, corrected to the named method on a cluster that is cut from it, and so isn't independent of that hybrid's."}, {"for": ["amorphous SiO₂ with 4.1 OH per nm²", "α-cristobalite SiO₂(101) with 4.9 single silanols per nm²", "β-Si₃N₄(0001) with 6.0 NH₂ and 6.0 NH per nm²"], "about": "Plane-wave PAW DFT on slabs in VASP 6.6.1, with no zero-point terms. A learned potential proposed the structures, r²SCAN+rVV10 converged them, and any other method is a single point on those. This sort of step missed our check against measurements. Against 4 measured apparent activation energies, of silanes with silica's OH and of water with Al–CH₃, with zero-point terms added, r²SCAN+rVV10 was off by 0.27 eV on average (31% of their mean size), and too low in 2. On the same structures the error was 0.26 eV (30%) in HSE06-D3(BJ), 0.28 eV (33%) in rev-vdW-DF2, 0.48 eV (56%) in RPBE. Of 5 differences over 0.3 eV between those cases, r²SCAN+rVV10 had the right sign in 3, and was off by 0.45 eV (55%) on average. One reference was measured in supercritical CO₂, and one is our slope through two measured rates. No barrier of a metal precursor, or on a nitride, was checked. As a rough test of energies, one molecule's ligand exchanges in r²SCAN+rVV10 released this share of a whole cycle's measured heat, which includes the film's condensation: 72% for Al₂O₃. These checks, and any counts of repeated searches, are from calculations in our DFT code, another code. On our DFT code's structures for 81 cases, VASP's barriers and energies differed from that code's by a mean 0.016 eV in r²SCAN+rVV10 (1.4% of their mean size), by 0.009 eV or less in HSE06-D3(BJ) and RPBE (under 1%), and by 0.031 eV in rev-vdW-DF2 (3%). In the 38 quickest of 64 cases that were repeated whole, r²SCAN+rVV10's values differed by a median 0.013 eV (1%). But three of those searches ended with another path or site, and had values up to fourfold, or 1.5 eV, apart. RPBE has no dispersion term, so can put a state that dispersion binds, as it does a large adsorbed molecule, far too high. The methods' agreement is therefore also counted without it. A value “on a cluster” is a hybrid's on the slab, corrected to the named method on a cluster that is cut from it, and so isn't independent of that hybrid's."}, {"for": ["hydroxylated α-Al₂O₃(0001), with 15.3 bridging OH per nm²"], "about": "Plane-wave PAW DFT on slabs in VASP 6.6.1, with no zero-point terms. A learned potential proposed the structures, r²SCAN+rVV10 converged them, and any other method is a single point on those. This sort of step missed our check against measurements. Against 4 measured apparent activation energies, of silanes with silica's OH and of water with Al–CH₃, with zero-point terms added, r²SCAN+rVV10 was off by 0.27 eV on average (31% of their mean size), and too low in 2. On the same structures the error was 0.26 eV (30%) in HSE06-D3(BJ), 0.28 eV (33%) in rev-vdW-DF2, 0.48 eV (56%) in RPBE. Of 5 differences over 0.3 eV between those cases, r²SCAN+rVV10 had the right sign in 3, and was off by 0.45 eV (55%) on average. One reference was measured in supercritical CO₂, and one is our slope through two measured rates. No barrier of a metal precursor, or on a nitride, was checked. As a rough test of energies, one molecule's ligand exchanges in r²SCAN+rVV10 released this share of a whole cycle's measured heat, which includes the film's condensation: 72% for Al₂O₃. These checks, and any counts of repeated searches, are from calculations in our DFT code, another code. On our DFT code's structures for 81 cases, VASP's barriers and energies differed from that code's by a mean 0.016 eV in r²SCAN+rVV10 (1.4% of their mean size), by 0.009 eV or less in HSE06-D3(BJ) and RPBE (under 1%), and by 0.031 eV in rev-vdW-DF2 (3%). In the 38 quickest of 64 cases that were repeated whole, r²SCAN+rVV10's values differed by a median 0.013 eV (1%). But three of those searches ended with another path or site, and had values up to fourfold, or 1.5 eV, apart. RPBE has no dispersion term, so can put a state that dispersion binds, as it does a large adsorbed molecule, far too high. The methods' agreement is therefore also counted without it."}], "members": [{"member": "Si(100)-(2×1), with one H on each dimer atom", "r²SCAN+rVV10": 2.82, "HSE06-D3(BJ)": 2.66, "rev-vdW-DF2": 2.61, "RPBE": 2.73, "ωB97M-V on a cluster": 2.98}, {"member": "amorphous SiO₂ with 4.1 OH per nm²", "note": "Its own record lists a doubt. It lies at whichever site of one amorphous patch its own search chose, so a difference from another member can be that of their sites.", "r²SCAN+rVV10": 1.34, "HSE06-D3(BJ)": 1.41, "rev-vdW-DF2": 1.25, "RPBE": 0.77, "ωB97M-V on a cluster": 1.48}, {"member": "hydroxylated α-Al₂O₃(0001), with 15.3 bridging OH per nm²", "r²SCAN+rVV10": 0.82, "HSE06-D3(BJ)": 0.77, "rev-vdW-DF2": 0.72, "RPBE": 0.97}, {"member": "α-cristobalite SiO₂(101) with 4.9 single silanols per nm²", "note": "Its own record lists a doubt.", "r²SCAN+rVV10": 1.16, "HSE06-D3(BJ)": 1.2, "rev-vdW-DF2": 1.05, "RPBE": 1.46, "ωB97M-V on a cluster": 1.25}, {"member": "β-Si₃N₄(0001) with 6.0 NH₂ and 6.0 NH per nm²", "r²SCAN+rVV10": 0.24, "HSE06-D3(BJ)": 0.29, "rev-vdW-DF2": 0.28, "RPBE": 0.97, "ωB97M-V on a cluster": 0.21}], "agreement": {"margin": 0.03, "all methods but RPBE and ωB97M-V on a cluster": {"on_each_member's_sign": {"agree": 5, "disagree": 0}, "on_each_pair's_order": {"agree": 10, "disagree": 0}}, "all methods": {"on_each_member's_sign": {"agree": 5, "disagree": 0}, "on_each_pair's_order": {"agree": 6, "disagree": 3, "too_close_to_tell": 1}}, "HSE06-D3(BJ) against r²SCAN+rVV10": {"on_each_member's_sign": {"agree": 5, "disagree": 0}, "on_each_pair's_order": {"agree": 10, "disagree": 0}, "mean_difference": -0.01, "mean_absolute_difference_as_percent_of_the_mean_size": 5.8, "mean_absolute_difference_in_changes_between_members_as_percent_of_their_mean_size": 9.9}, "rev-vdW-DF2 against r²SCAN+rVV10": {"on_each_member's_sign": {"agree": 5, "disagree": 0}, "on_each_pair's_order": {"agree": 10, "disagree": 0}, "mean_difference": -0.094, "mean_absolute_difference_as_percent_of_the_mean_size": 8.6, "mean_absolute_difference_in_changes_between_members_as_percent_of_their_mean_size": 9.2}, "RPBE against r²SCAN+rVV10": {"on_each_member's_sign": {"agree": 5, "disagree": 0}, "on_each_pair's_order": {"agree": 6, "disagree": 3, "too_close_to_tell": 1}, "mean_difference": 0.104, "mean_absolute_difference_as_percent_of_the_mean_size": 28.8, "mean_absolute_difference_in_changes_between_members_as_percent_of_their_mean_size": 52.6}, "ωB97M-V on a cluster against r²SCAN+rVV10": {"on_each_member's_sign": {"agree": 4, "disagree": 0}, "on_each_pair's_order": {"agree": 6, "disagree": 0}, "mean_difference": 0.09, "mean_absolute_difference_as_percent_of_the_mean_size": 7.6, "mean_absolute_difference_in_changes_between_members_as_percent_of_their_mean_size": 7.8}}}, {"quantity": "the largest rise on the whole way from the reactants to the products, any desorption included, in eV", "methods_and_checks": [{"for": ["Si(100)-(2×1), with one H on each dimer atom"], "about": "Plane-wave PAW DFT on slabs in VASP 6.6.1, with no zero-point terms. A learned potential proposed the structures, r²SCAN+rVV10 converged them, and any other method is a single point on those. This sort of step hasn't been checked against measurements. Where 17 of our saddles' energies from the gas were set against experiments, mostly for small molecules on silicon and metals, r²SCAN+rVV10 was off by 0.38 eV on average (70% of their mean size), and too low in 16. On the same structures the error was 0.30 eV (55%) in rev-vdW-DF2, 0.28 eV (51%) in RPBE. These checks, and any counts of repeated searches, are from calculations in our DFT code, another code. On our DFT code's structures for 81 cases, VASP's barriers and energies differed from that code's by a mean 0.016 eV in r²SCAN+rVV10 (1.4% of their mean size), by 0.009 eV or less in HSE06-D3(BJ) and RPBE (under 1%), and by 0.031 eV in rev-vdW-DF2 (3%). In the 38 quickest of 64 cases that were repeated whole, r²SCAN+rVV10's values differed by a median 0.013 eV (1%). But three of those searches ended with another path or site, and had values up to fourfold, or 1.5 eV, apart. RPBE has no dispersion term, so can put a state that dispersion binds, as it does a large adsorbed molecule, far too high. The methods' agreement is therefore also counted without it. A value “on a cluster” is a hybrid's on the slab, corrected to the named method on a cluster that is cut from it, and so isn't independent of that hybrid's."}, {"for": ["amorphous SiO₂ with 4.1 OH per nm²", "α-cristobalite SiO₂(101) with 4.9 single silanols per nm²", "β-Si₃N₄(0001) with 6.0 NH₂ and 6.0 NH per nm²"], "about": "Plane-wave PAW DFT on slabs in VASP 6.6.1, with no zero-point terms. A learned potential proposed the structures, r²SCAN+rVV10 converged them, and any other method is a single point on those. This sort of step missed our check against measurements. Against 4 measured apparent activation energies, of silanes with silica's OH and of water with Al–CH₃, with zero-point terms added, r²SCAN+rVV10 was off by 0.27 eV on average (31% of their mean size), and too low in 2. On the same structures the error was 0.26 eV (30%) in HSE06-D3(BJ), 0.28 eV (33%) in rev-vdW-DF2, 0.48 eV (56%) in RPBE. Of 5 differences over 0.3 eV between those cases, r²SCAN+rVV10 had the right sign in 3, and was off by 0.45 eV (55%) on average. One reference was measured in supercritical CO₂, and one is our slope through two measured rates. No barrier of a metal precursor, or on a nitride, was checked. As a rough test of energies, one molecule's ligand exchanges in r²SCAN+rVV10 released this share of a whole cycle's measured heat, which includes the film's condensation: 72% for Al₂O₃. These checks, and any counts of repeated searches, are from calculations in our DFT code, another code. On our DFT code's structures for 81 cases, VASP's barriers and energies differed from that code's by a mean 0.016 eV in r²SCAN+rVV10 (1.4% of their mean size), by 0.009 eV or less in HSE06-D3(BJ) and RPBE (under 1%), and by 0.031 eV in rev-vdW-DF2 (3%). In the 38 quickest of 64 cases that were repeated whole, r²SCAN+rVV10's values differed by a median 0.013 eV (1%). But three of those searches ended with another path or site, and had values up to fourfold, or 1.5 eV, apart. RPBE has no dispersion term, so can put a state that dispersion binds, as it does a large adsorbed molecule, far too high. The methods' agreement is therefore also counted without it. A value “on a cluster” is a hybrid's on the slab, corrected to the named method on a cluster that is cut from it, and so isn't independent of that hybrid's."}, {"for": ["hydroxylated α-Al₂O₃(0001), with 15.3 bridging OH per nm²"], "about": "Plane-wave PAW DFT on slabs in VASP 6.6.1, with no zero-point terms. A learned potential proposed the structures, r²SCAN+rVV10 converged them, and any other method is a single point on those. This sort of step missed our check against measurements. Against 4 measured apparent activation energies, of silanes with silica's OH and of water with Al–CH₃, with zero-point terms added, r²SCAN+rVV10 was off by 0.27 eV on average (31% of their mean size), and too low in 2. On the same structures the error was 0.26 eV (30%) in HSE06-D3(BJ), 0.28 eV (33%) in rev-vdW-DF2, 0.48 eV (56%) in RPBE. Of 5 differences over 0.3 eV between those cases, r²SCAN+rVV10 had the right sign in 3, and was off by 0.45 eV (55%) on average. One reference was measured in supercritical CO₂, and one is our slope through two measured rates. No barrier of a metal precursor, or on a nitride, was checked. As a rough test of energies, one molecule's ligand exchanges in r²SCAN+rVV10 released this share of a whole cycle's measured heat, which includes the film's condensation: 72% for Al₂O₃. These checks, and any counts of repeated searches, are from calculations in our DFT code, another code. On our DFT code's structures for 81 cases, VASP's barriers and energies differed from that code's by a mean 0.016 eV in r²SCAN+rVV10 (1.4% of their mean size), by 0.009 eV or less in HSE06-D3(BJ) and RPBE (under 1%), and by 0.031 eV in rev-vdW-DF2 (3%). In the 38 quickest of 64 cases that were repeated whole, r²SCAN+rVV10's values differed by a median 0.013 eV (1%). But three of those searches ended with another path or site, and had values up to fourfold, or 1.5 eV, apart. RPBE has no dispersion term, so can put a state that dispersion binds, as it does a large adsorbed molecule, far too high. The methods' agreement is therefore also counted without it."}], "members": [{"member": "Si(100)-(2×1), with one H on each dimer atom", "r²SCAN+rVV10": 2.82, "HSE06-D3(BJ)": 2.66, "rev-vdW-DF2": 2.61, "RPBE": 3.13, "ωB97M-V on a cluster": 2.98}, {"member": "amorphous SiO₂ with 4.1 OH per nm²", "note": "Its own record lists a doubt. It lies at whichever site of one amorphous patch its own search chose, so a difference from another member can be that of their sites.", "r²SCAN+rVV10": 1.34, "HSE06-D3(BJ)": 1.41, "rev-vdW-DF2": 1.25, "RPBE": 1.27, "ωB97M-V on a cluster": 1.48}, {"member": "hydroxylated α-Al₂O₃(0001), with 15.3 bridging OH per nm²", "r²SCAN+rVV10": 0.82, "HSE06-D3(BJ)": 0.77, "rev-vdW-DF2": 0.72, "RPBE": 1.3}, {"member": "α-cristobalite SiO₂(101) with 4.9 single silanols per nm²", "note": "Its own record lists a doubt.", "r²SCAN+rVV10": 1.16, "HSE06-D3(BJ)": 1.2, "rev-vdW-DF2": 1.05, "RPBE": 1.69, "ωB97M-V on a cluster": 1.25}, {"member": "β-Si₃N₄(0001) with 6.0 NH₂ and 6.0 NH per nm²", "r²SCAN+rVV10": 0.53, "HSE06-D3(BJ)": 0.48, "rev-vdW-DF2": 0.42, "RPBE": 1.41, "ωB97M-V on a cluster": 0.51}], "agreement": {"margin": 0.03, "all methods but RPBE and ωB97M-V on a cluster": {"on_each_member's_sign": {"agree": 5, "disagree": 0}, "on_each_pair's_order": {"agree": 10, "disagree": 0}}, "all methods": {"on_each_member's_sign": {"agree": 5, "disagree": 0}, "on_each_pair's_order": {"agree": 6, "disagree": 3, "too_close_to_tell": 1}}, "HSE06-D3(BJ) against r²SCAN+rVV10": {"on_each_member's_sign": {"agree": 5, "disagree": 0}, "on_each_pair's_order": {"agree": 10, "disagree": 0}, "mean_difference": -0.03, "mean_absolute_difference_as_percent_of_the_mean_size": 5.5, "mean_absolute_difference_in_changes_between_members_as_percent_of_their_mean_size": 10.8}, "rev-vdW-DF2 against r²SCAN+rVV10": {"on_each_member's_sign": {"agree": 5, "disagree": 0}, "on_each_pair's_order": {"agree": 10, "disagree": 0}, "mean_difference": -0.124, "mean_absolute_difference_as_percent_of_the_mean_size": 9.3, "mean_absolute_difference_in_changes_between_members_as_percent_of_their_mean_size": 4.9}, "RPBE against r²SCAN+rVV10": {"on_each_member's_sign": {"agree": 5, "disagree": 0}, "on_each_pair's_order": {"agree": 6, "disagree": 3, "too_close_to_tell": 1}, "mean_difference": 0.426, "mean_absolute_difference_as_percent_of_the_mean_size": 34.0, "mean_absolute_difference_in_changes_between_members_as_percent_of_their_mean_size": 41.6}, "ωB97M-V on a cluster against r²SCAN+rVV10": {"on_each_member's_sign": {"agree": 4, "disagree": 0}, "on_each_pair's_order": {"agree": 6, "disagree": 0}, "mean_difference": 0.0925, "mean_absolute_difference_as_percent_of_the_mean_size": 7.0, "mean_absolute_difference_in_changes_between_members_as_percent_of_their_mean_size": 8.4}}}, {"quantity": "the saddle's energy from the gas, in eV", "methods_and_checks": [{"for": ["Si(100)-(2×1), with one H on each dimer atom"], "about": "Plane-wave PAW DFT on slabs in VASP 6.6.1, with no zero-point terms. A learned potential proposed the structures, r²SCAN+rVV10 converged them, and any other method is a single point on those. This sort of step hasn't been checked against measurements. Where 17 of our saddles' energies from the gas were set against experiments, mostly for small molecules on silicon and metals, r²SCAN+rVV10 was off by 0.38 eV on average (70% of their mean size), and too low in 16. On the same structures the error was 0.30 eV (55%) in rev-vdW-DF2, 0.28 eV (51%) in RPBE. These checks, and any counts of repeated searches, are from calculations in our DFT code, another code. On our DFT code's structures for 81 cases, VASP's barriers and energies differed from that code's by a mean 0.016 eV in r²SCAN+rVV10 (1.4% of their mean size), by 0.009 eV or less in HSE06-D3(BJ) and RPBE (under 1%), and by 0.031 eV in rev-vdW-DF2 (3%). In the 38 quickest of 64 cases that were repeated whole, r²SCAN+rVV10's values differed by a median 0.013 eV (1%). But three of those searches ended with another path or site, and had values up to fourfold, or 1.5 eV, apart. RPBE has no dispersion term, so can put a state that dispersion binds, as it does a large adsorbed molecule, far too high. The methods' agreement is therefore also counted without it. A value “on a cluster” is a hybrid's on the slab, corrected to the named method on a cluster that is cut from it, and so isn't independent of that hybrid's."}, {"for": ["amorphous SiO₂ with 4.1 OH per nm²", "α-cristobalite SiO₂(101) with 4.9 single silanols per nm²", "β-Si₃N₄(0001) with 6.0 NH₂ and 6.0 NH per nm²"], "about": "Plane-wave PAW DFT on slabs in VASP 6.6.1, with no zero-point terms. A learned potential proposed the structures, r²SCAN+rVV10 converged them, and any other method is a single point on those. This sort of step missed our check against measurements. Against 4 measured apparent activation energies, of silanes with silica's OH and of water with Al–CH₃, with zero-point terms added, r²SCAN+rVV10 was off by 0.27 eV on average (31% of their mean size), and too low in 2. On the same structures the error was 0.26 eV (30%) in HSE06-D3(BJ), 0.28 eV (33%) in rev-vdW-DF2, 0.48 eV (56%) in RPBE. Of 5 differences over 0.3 eV between those cases, r²SCAN+rVV10 had the right sign in 3, and was off by 0.45 eV (55%) on average. One reference was measured in supercritical CO₂, and one is our slope through two measured rates. No barrier of a metal precursor, or on a nitride, was checked. As a rough test of energies, one molecule's ligand exchanges in r²SCAN+rVV10 released this share of a whole cycle's measured heat, which includes the film's condensation: 72% for Al₂O₃. These checks, and any counts of repeated searches, are from calculations in our DFT code, another code. On our DFT code's structures for 81 cases, VASP's barriers and energies differed from that code's by a mean 0.016 eV in r²SCAN+rVV10 (1.4% of their mean size), by 0.009 eV or less in HSE06-D3(BJ) and RPBE (under 1%), and by 0.031 eV in rev-vdW-DF2 (3%). In the 38 quickest of 64 cases that were repeated whole, r²SCAN+rVV10's values differed by a median 0.013 eV (1%). But three of those searches ended with another path or site, and had values up to fourfold, or 1.5 eV, apart. RPBE has no dispersion term, so can put a state that dispersion binds, as it does a large adsorbed molecule, far too high. The methods' agreement is therefore also counted without it. A value “on a cluster” is a hybrid's on the slab, corrected to the named method on a cluster that is cut from it, and so isn't independent of that hybrid's."}, {"for": ["hydroxylated α-Al₂O₃(0001), with 15.3 bridging OH per nm²"], "about": "Plane-wave PAW DFT on slabs in VASP 6.6.1, with no zero-point terms. A learned potential proposed the structures, r²SCAN+rVV10 converged them, and any other method is a single point on those. This sort of step missed our check against measurements. Against 4 measured apparent activation energies, of silanes with silica's OH and of water with Al–CH₃, with zero-point terms added, r²SCAN+rVV10 was off by 0.27 eV on average (31% of their mean size), and too low in 2. On the same structures the error was 0.26 eV (30%) in HSE06-D3(BJ), 0.28 eV (33%) in rev-vdW-DF2, 0.48 eV (56%) in RPBE. Of 5 differences over 0.3 eV between those cases, r²SCAN+rVV10 had the right sign in 3, and was off by 0.45 eV (55%) on average. One reference was measured in supercritical CO₂, and one is our slope through two measured rates. No barrier of a metal precursor, or on a nitride, was checked. As a rough test of energies, one molecule's ligand exchanges in r²SCAN+rVV10 released this share of a whole cycle's measured heat, which includes the film's condensation: 72% for Al₂O₃. These checks, and any counts of repeated searches, are from calculations in our DFT code, another code. On our DFT code's structures for 81 cases, VASP's barriers and energies differed from that code's by a mean 0.016 eV in r²SCAN+rVV10 (1.4% of their mean size), by 0.009 eV or less in HSE06-D3(BJ) and RPBE (under 1%), and by 0.031 eV in rev-vdW-DF2 (3%). In the 38 quickest of 64 cases that were repeated whole, r²SCAN+rVV10's values differed by a median 0.013 eV (1%). But three of those searches ended with another path or site, and had values up to fourfold, or 1.5 eV, apart. RPBE has no dispersion term, so can put a state that dispersion binds, as it does a large adsorbed molecule, far too high. The methods' agreement is therefore also counted without it."}], "members": [{"member": "Si(100)-(2×1), with one H on each dimer atom", "r²SCAN+rVV10": 2.25, "HSE06-D3(BJ)": 2.04, "rev-vdW-DF2": 2.08, "RPBE": 3.13, "ωB97M-V on a cluster": 2.37}, {"member": "amorphous SiO₂ with 4.1 OH per nm²", "note": "Its own record lists a doubt. It lies at whichever site of one amorphous patch its own search chose, so a difference from another member can be that of their sites.", "r²SCAN+rVV10": 0.23, "HSE06-D3(BJ)": 0.26, "rev-vdW-DF2": 0.27, "RPBE": 1.27, "ωB97M-V on a cluster": 0.32}, {"member": "hydroxylated α-Al₂O₃(0001), with 15.3 bridging OH per nm²", "r²SCAN+rVV10": -0.17, "HSE06-D3(BJ)": -0.27, "rev-vdW-DF2": -0.11, "RPBE": 1.3}, {"member": "α-cristobalite SiO₂(101) with 4.9 single silanols per nm²", "note": "Its own record lists a doubt.", "r²SCAN+rVV10": 0.26, "HSE06-D3(BJ)": 0.23, "rev-vdW-DF2": 0.32, "RPBE": 1.69, "ωB97M-V on a cluster": 0.31}, {"member": "β-Si₃N₄(0001) with 6.0 NH₂ and 6.0 NH per nm²", "r²SCAN+rVV10": -0.45, "HSE06-D3(BJ)": -0.5, "rev-vdW-DF2": -0.29, "RPBE": 1.41, "ωB97M-V on a cluster": -0.51}], "agreement": {"margin": 0.03, "all methods but RPBE and ωB97M-V on a cluster": {"on_each_member's_sign": {"agree": 5, "disagree": 0}, "on_each_pair's_order": {"agree": 9, "disagree": 0, "too_close_to_tell": 1}}, "all methods": {"on_each_member's_sign": {"agree": 3, "disagree": 2}, "on_each_pair's_order": {"agree": 6, "disagree": 2, "too_close_to_tell": 2}}, "HSE06-D3(BJ) against r²SCAN+rVV10": {"on_each_member's_sign": {"agree": 5, "disagree": 0}, "on_each_pair's_order": {"agree": 9, "disagree": 0, "too_close_to_tell": 1}, "mean_difference": -0.072, "mean_absolute_difference_as_percent_of_the_mean_size": 12.5, "mean_absolute_difference_in_changes_between_members_as_percent_of_their_mean_size": 9.4}, "rev-vdW-DF2 against r²SCAN+rVV10": {"on_each_member's_sign": {"agree": 5, "disagree": 0}, "on_each_pair's_order": {"agree": 9, "disagree": 0, "too_close_to_tell": 1}, "mean_difference": 0.03, "mean_absolute_difference_as_percent_of_the_mean_size": 14.6, "mean_absolute_difference_in_changes_between_members_as_percent_of_their_mean_size": 11.7}, "RPBE against r²SCAN+rVV10": {"on_each_member's_sign": {"agree": 3, "disagree": 2}, "on_each_pair's_order": {"agree": 6, "disagree": 2, "too_close_to_tell": 2}, "mean_difference": 1.34, "mean_absolute_difference_as_percent_of_the_mean_size": 198.8, "mean_absolute_difference_in_changes_between_members_as_percent_of_their_mean_size": 41.0}, "ωB97M-V on a cluster against r²SCAN+rVV10": {"on_each_member's_sign": {"agree": 4, "disagree": 0}, "on_each_pair's_order": {"agree": 5, "disagree": 0, "too_close_to_tell": 1}, "mean_difference": 0.05, "mean_absolute_difference_as_percent_of_the_mean_size": 10.0, "mean_absolute_difference_in_changes_between_members_as_percent_of_their_mean_size": 7.1}}}, {"quantity": "the adsorption energy, in eV", "methods_and_checks": [{"for": ["Si(100)-(2×1), with one H on each dimer atom"], "about": "Plane-wave PAW DFT on slabs in VASP 6.6.1, with no zero-point terms. A learned potential proposed the structures, r²SCAN+rVV10 converged them, and any other method is a single point on those. This sort of step hasn't been checked against measurements. Where 17 of our saddles' energies from the gas were set against experiments, mostly for small molecules on silicon and metals, r²SCAN+rVV10 was off by 0.38 eV on average (70% of their mean size), and too low in 16. On the same structures the error was 0.30 eV (55%) in rev-vdW-DF2, 0.28 eV (51%) in RPBE. These checks, and any counts of repeated searches, are from calculations in our DFT code, another code. On our DFT code's structures for 81 cases, VASP's barriers and energies differed from that code's by a mean 0.016 eV in r²SCAN+rVV10 (1.4% of their mean size), by 0.009 eV or less in HSE06-D3(BJ) and RPBE (under 1%), and by 0.031 eV in rev-vdW-DF2 (3%). In the 38 quickest of 64 cases that were repeated whole, r²SCAN+rVV10's values differed by a median 0.013 eV (1%). But three of those searches ended with another path or site, and had values up to fourfold, or 1.5 eV, apart. RPBE has no dispersion term, so can put a state that dispersion binds, as it does a large adsorbed molecule, far too high. The methods' agreement is therefore also counted without it. A value “on a cluster” is a hybrid's on the slab, corrected to the named method on a cluster that is cut from it, and so isn't independent of that hybrid's."}, {"for": ["amorphous SiO₂ with 4.1 OH per nm²", "α-cristobalite SiO₂(101) with 4.9 single silanols per nm²", "β-Si₃N₄(0001) with 6.0 NH₂ and 6.0 NH per nm²"], "about": "Plane-wave PAW DFT on slabs in VASP 6.6.1, with no zero-point terms. A learned potential proposed the structures, r²SCAN+rVV10 converged them, and any other method is a single point on those. This sort of step missed our check against measurements. Against 4 measured apparent activation energies, of silanes with silica's OH and of water with Al–CH₃, with zero-point terms added, r²SCAN+rVV10 was off by 0.27 eV on average (31% of their mean size), and too low in 2. On the same structures the error was 0.26 eV (30%) in HSE06-D3(BJ), 0.28 eV (33%) in rev-vdW-DF2, 0.48 eV (56%) in RPBE. Of 5 differences over 0.3 eV between those cases, r²SCAN+rVV10 had the right sign in 3, and was off by 0.45 eV (55%) on average. One reference was measured in supercritical CO₂, and one is our slope through two measured rates. No barrier of a metal precursor, or on a nitride, was checked. As a rough test of energies, one molecule's ligand exchanges in r²SCAN+rVV10 released this share of a whole cycle's measured heat, which includes the film's condensation: 72% for Al₂O₃. These checks, and any counts of repeated searches, are from calculations in our DFT code, another code. On our DFT code's structures for 81 cases, VASP's barriers and energies differed from that code's by a mean 0.016 eV in r²SCAN+rVV10 (1.4% of their mean size), by 0.009 eV or less in HSE06-D3(BJ) and RPBE (under 1%), and by 0.031 eV in rev-vdW-DF2 (3%). In the 38 quickest of 64 cases that were repeated whole, r²SCAN+rVV10's values differed by a median 0.013 eV (1%). But three of those searches ended with another path or site, and had values up to fourfold, or 1.5 eV, apart. RPBE has no dispersion term, so can put a state that dispersion binds, as it does a large adsorbed molecule, far too high. The methods' agreement is therefore also counted without it. A value “on a cluster” is a hybrid's on the slab, corrected to the named method on a cluster that is cut from it, and so isn't independent of that hybrid's."}, {"for": ["hydroxylated α-Al₂O₃(0001), with 15.3 bridging OH per nm²"], "about": "Plane-wave PAW DFT on slabs in VASP 6.6.1, with no zero-point terms. A learned potential proposed the structures, r²SCAN+rVV10 converged them, and any other method is a single point on those. This sort of step missed our check against measurements. Against 4 measured apparent activation energies, of silanes with silica's OH and of water with Al–CH₃, with zero-point terms added, r²SCAN+rVV10 was off by 0.27 eV on average (31% of their mean size), and too low in 2. On the same structures the error was 0.26 eV (30%) in HSE06-D3(BJ), 0.28 eV (33%) in rev-vdW-DF2, 0.48 eV (56%) in RPBE. Of 5 differences over 0.3 eV between those cases, r²SCAN+rVV10 had the right sign in 3, and was off by 0.45 eV (55%) on average. One reference was measured in supercritical CO₂, and one is our slope through two measured rates. No barrier of a metal precursor, or on a nitride, was checked. As a rough test of energies, one molecule's ligand exchanges in r²SCAN+rVV10 released this share of a whole cycle's measured heat, which includes the film's condensation: 72% for Al₂O₃. These checks, and any counts of repeated searches, are from calculations in our DFT code, another code. On our DFT code's structures for 81 cases, VASP's barriers and energies differed from that code's by a mean 0.016 eV in r²SCAN+rVV10 (1.4% of their mean size), by 0.009 eV or less in HSE06-D3(BJ) and RPBE (under 1%), and by 0.031 eV in rev-vdW-DF2 (3%). In the 38 quickest of 64 cases that were repeated whole, r²SCAN+rVV10's values differed by a median 0.013 eV (1%). But three of those searches ended with another path or site, and had values up to fourfold, or 1.5 eV, apart. RPBE has no dispersion term, so can put a state that dispersion binds, as it does a large adsorbed molecule, far too high. The methods' agreement is therefore also counted without it."}], "members": [{"member": "Si(100)-(2×1), with one H on each dimer atom", "r²SCAN+rVV10": -0.57, "HSE06-D3(BJ)": -0.62, "rev-vdW-DF2": -0.52, "RPBE": 0.4, "ωB97M-V on a cluster": -0.61}, {"member": "amorphous SiO₂ with 4.1 OH per nm²", "note": "Its own record lists a doubt. It lies at whichever site of one amorphous patch its own search chose, so a difference from another member can be that of their sites.", "r²SCAN+rVV10": -1.11, "HSE06-D3(BJ)": -1.15, "rev-vdW-DF2": -0.98, "RPBE": 0.5, "ωB97M-V on a cluster": -1.15}, {"member": "hydroxylated α-Al₂O₃(0001), with 15.3 bridging OH per nm²", "r²SCAN+rVV10": -0.99, "HSE06-D3(BJ)": -1.04, "rev-vdW-DF2": -0.83, "RPBE": 0.33}, {"member": "α-cristobalite SiO₂(101) with 4.9 single silanols per nm²", "note": "Its own record lists a doubt.", "r²SCAN+rVV10": -0.9, "HSE06-D3(BJ)": -0.96, "rev-vdW-DF2": -0.73, "RPBE": 0.23, "ωB97M-V on a cluster": -0.95}, {"member": "β-Si₃N₄(0001) with 6.0 NH₂ and 6.0 NH per nm²", "r²SCAN+rVV10": -0.69, "HSE06-D3(BJ)": -0.79, "rev-vdW-DF2": -0.57, "RPBE": 1.0, "ωB97M-V on a cluster": -0.78}], "agreement": {"margin": 0.03, "all methods but RPBE and ωB97M-V on a cluster": {"on_each_member's_sign": {"agree": 5, "disagree": 0}, "on_each_pair's_order": {"agree": 10, "disagree": 0}}, "all methods": {"on_each_member's_sign": {"agree": 0, "disagree": 5}, "on_each_pair's_order": {"agree": 5, "disagree": 5}}, "HSE06-D3(BJ) against r²SCAN+rVV10": {"on_each_member's_sign": {"agree": 5, "disagree": 0}, "on_each_pair's_order": {"agree": 10, "disagree": 0}, "mean_difference": -0.06, "mean_absolute_difference_as_percent_of_the_mean_size": 7.0, "mean_absolute_difference_in_changes_between_members_as_percent_of_their_mean_size": 9.4}, "rev-vdW-DF2 against r²SCAN+rVV10": {"on_each_member's_sign": {"agree": 5, "disagree": 0}, "on_each_pair's_order": {"agree": 10, "disagree": 0}, "mean_difference": 0.126, "mean_absolute_difference_as_percent_of_the_mean_size": 14.8, "mean_absolute_difference_in_changes_between_members_as_percent_of_their_mean_size": 20.3}, "RPBE against r²SCAN+rVV10": {"on_each_member's_sign": {"agree": 0, "disagree": 5}, "on_each_pair's_order": {"agree": 5, "disagree": 5}, "mean_difference": 1.34, "mean_absolute_difference_as_percent_of_the_mean_size": 157.7, "mean_absolute_difference_in_changes_between_members_as_percent_of_their_mean_size": 139.1}, "ωB97M-V on a cluster against r²SCAN+rVV10": {"on_each_member's_sign": {"agree": 4, "disagree": 0}, "on_each_pair's_order": {"agree": 6, "disagree": 0}, "mean_difference": -0.055, "mean_absolute_difference_as_percent_of_the_mean_size": 6.7, "mean_absolute_difference_in_changes_between_members_as_percent_of_their_mean_size": 8.7}}}, {"quantity": "the reaction energy, in eV", "methods_and_checks": [{"for": ["Si(100)-(2×1), with one H on each dimer atom"], "about": "Plane-wave PAW DFT on slabs in VASP 6.6.1, with no zero-point terms. A learned potential proposed the structures, r²SCAN+rVV10 converged them, and any other method is a single point on those. This sort of step hasn't been checked against measurements. Where 17 of our saddles' energies from the gas were set against experiments, mostly for small molecules on silicon and metals, r²SCAN+rVV10 was off by 0.38 eV on average (70% of their mean size), and too low in 16. On the same structures the error was 0.30 eV (55%) in rev-vdW-DF2, 0.28 eV (51%) in RPBE. These checks, and any counts of repeated searches, are from calculations in our DFT code, another code. On our DFT code's structures for 81 cases, VASP's barriers and energies differed from that code's by a mean 0.016 eV in r²SCAN+rVV10 (1.4% of their mean size), by 0.009 eV or less in HSE06-D3(BJ) and RPBE (under 1%), and by 0.031 eV in rev-vdW-DF2 (3%). In the 38 quickest of 64 cases that were repeated whole, r²SCAN+rVV10's values differed by a median 0.013 eV (1%). But three of those searches ended with another path or site, and had values up to fourfold, or 1.5 eV, apart. RPBE has no dispersion term, so can put a state that dispersion binds, as it does a large adsorbed molecule, far too high. The methods' agreement is therefore also counted without it. A value “on a cluster” is a hybrid's on the slab, corrected to the named method on a cluster that is cut from it, and so isn't independent of that hybrid's."}, {"for": ["amorphous SiO₂ with 4.1 OH per nm²", "α-cristobalite SiO₂(101) with 4.9 single silanols per nm²", "β-Si₃N₄(0001) with 6.0 NH₂ and 6.0 NH per nm²"], "about": "Plane-wave PAW DFT on slabs in VASP 6.6.1, with no zero-point terms. A learned potential proposed the structures, r²SCAN+rVV10 converged them, and any other method is a single point on those. This sort of step missed our check against measurements. Against 4 measured apparent activation energies, of silanes with silica's OH and of water with Al–CH₃, with zero-point terms added, r²SCAN+rVV10 was off by 0.27 eV on average (31% of their mean size), and too low in 2. On the same structures the error was 0.26 eV (30%) in HSE06-D3(BJ), 0.28 eV (33%) in rev-vdW-DF2, 0.48 eV (56%) in RPBE. Of 5 differences over 0.3 eV between those cases, r²SCAN+rVV10 had the right sign in 3, and was off by 0.45 eV (55%) on average. One reference was measured in supercritical CO₂, and one is our slope through two measured rates. No barrier of a metal precursor, or on a nitride, was checked. As a rough test of energies, one molecule's ligand exchanges in r²SCAN+rVV10 released this share of a whole cycle's measured heat, which includes the film's condensation: 72% for Al₂O₃. These checks, and any counts of repeated searches, are from calculations in our DFT code, another code. On our DFT code's structures for 81 cases, VASP's barriers and energies differed from that code's by a mean 0.016 eV in r²SCAN+rVV10 (1.4% of their mean size), by 0.009 eV or less in HSE06-D3(BJ) and RPBE (under 1%), and by 0.031 eV in rev-vdW-DF2 (3%). In the 38 quickest of 64 cases that were repeated whole, r²SCAN+rVV10's values differed by a median 0.013 eV (1%). But three of those searches ended with another path or site, and had values up to fourfold, or 1.5 eV, apart. RPBE has no dispersion term, so can put a state that dispersion binds, as it does a large adsorbed molecule, far too high. The methods' agreement is therefore also counted without it. A value “on a cluster” is a hybrid's on the slab, corrected to the named method on a cluster that is cut from it, and so isn't independent of that hybrid's."}, {"for": ["hydroxylated α-Al₂O₃(0001), with 15.3 bridging OH per nm²"], "about": "Plane-wave PAW DFT on slabs in VASP 6.6.1, with no zero-point terms. A learned potential proposed the structures, r²SCAN+rVV10 converged them, and any other method is a single point on those. This sort of step missed our check against measurements. Against 4 measured apparent activation energies, of silanes with silica's OH and of water with Al–CH₃, with zero-point terms added, r²SCAN+rVV10 was off by 0.27 eV on average (31% of their mean size), and too low in 2. On the same structures the error was 0.26 eV (30%) in HSE06-D3(BJ), 0.28 eV (33%) in rev-vdW-DF2, 0.48 eV (56%) in RPBE. Of 5 differences over 0.3 eV between those cases, r²SCAN+rVV10 had the right sign in 3, and was off by 0.45 eV (55%) on average. One reference was measured in supercritical CO₂, and one is our slope through two measured rates. No barrier of a metal precursor, or on a nitride, was checked. As a rough test of energies, one molecule's ligand exchanges in r²SCAN+rVV10 released this share of a whole cycle's measured heat, which includes the film's condensation: 72% for Al₂O₃. These checks, and any counts of repeated searches, are from calculations in our DFT code, another code. On our DFT code's structures for 81 cases, VASP's barriers and energies differed from that code's by a mean 0.016 eV in r²SCAN+rVV10 (1.4% of their mean size), by 0.009 eV or less in HSE06-D3(BJ) and RPBE (under 1%), and by 0.031 eV in rev-vdW-DF2 (3%). In the 38 quickest of 64 cases that were repeated whole, r²SCAN+rVV10's values differed by a median 0.013 eV (1%). But three of those searches ended with another path or site, and had values up to fourfold, or 1.5 eV, apart. RPBE has no dispersion term, so can put a state that dispersion binds, as it does a large adsorbed molecule, far too high. The methods' agreement is therefore also counted without it."}], "members": [{"member": "Si(100)-(2×1), with one H on each dimer atom", "r²SCAN+rVV10": 0.53, "HSE06-D3(BJ)": 0.29, "rev-vdW-DF2": 0.4, "RPBE": 0.99, "ωB97M-V on a cluster": 0.51}, {"member": "amorphous SiO₂ with 4.1 OH per nm²", "note": "Its own record lists a doubt. It lies at whichever site of one amorphous patch its own search chose, so a difference from another member can be that of their sites.", "r²SCAN+rVV10": -0.81, "HSE06-D3(BJ)": -0.87, "rev-vdW-DF2": -0.73, "RPBE": -0.04}, {"member": "hydroxylated α-Al₂O₃(0001), with 15.3 bridging OH per nm²", "r²SCAN+rVV10": -1.14, "HSE06-D3(BJ)": -1.21, "rev-vdW-DF2": -0.99, "RPBE": 0.36}, {"member": "α-cristobalite SiO₂(101) with 4.9 single silanols per nm²", "note": "Its own record lists a doubt.", "r²SCAN+rVV10": -0.87, "HSE06-D3(BJ)": -0.94, "rev-vdW-DF2": -0.74, "RPBE": -0.09}, {"member": "β-Si₃N₄(0001) with 6.0 NH₂ and 6.0 NH per nm²", "r²SCAN+rVV10": -0.52, "HSE06-D3(BJ)": -0.63, "rev-vdW-DF2": -0.46, "RPBE": 0.34, "ωB97M-V on a cluster": -0.62}], "agreement": {"margin": 0.03, "all methods but RPBE and ωB97M-V on a cluster": {"on_each_member's_sign": {"agree": 5, "disagree": 0}, "on_each_pair's_order": {"agree": 9, "disagree": 0, "too_close_to_tell": 1}}, "all methods": {"on_each_member's_sign": {"agree": 3, "disagree": 2}, "on_each_pair's_order": {"agree": 6, "disagree": 2, "too_close_to_tell": 2}}, "HSE06-D3(BJ) against r²SCAN+rVV10": {"on_each_member's_sign": {"agree": 5, "disagree": 0}, "on_each_pair's_order": {"agree": 10, "disagree": 0}, "mean_difference": -0.11, "mean_absolute_difference_as_percent_of_the_mean_size": 14.2, "mean_absolute_difference_in_changes_between_members_as_percent_of_their_mean_size": 10.8}, "rev-vdW-DF2 against r²SCAN+rVV10": {"on_each_member's_sign": {"agree": 5, "disagree": 0}, "on_each_pair's_order": {"agree": 9, "disagree": 0, "too_close_to_tell": 1}, "mean_difference": 0.058, "mean_absolute_difference_as_percent_of_the_mean_size": 14.2, "mean_absolute_difference_in_changes_between_members_as_percent_of_their_mean_size": 17.1}, "RPBE against r²SCAN+rVV10": {"on_each_member's_sign": {"agree": 3, "disagree": 2}, "on_each_pair's_order": {"agree": 7, "disagree": 2, "too_close_to_tell": 1}, "mean_difference": 0.874, "mean_absolute_difference_as_percent_of_the_mean_size": 112.9, "mean_absolute_difference_in_changes_between_members_as_percent_of_their_mean_size": 58.8}, "ωB97M-V on a cluster against r²SCAN+rVV10": {"on_each_member's_sign": {"agree": 2, "disagree": 0}, "on_each_pair's_order": {"agree": 1, "disagree": 0}, "mean_difference": -0.06, "mean_absolute_difference_as_percent_of_the_mean_size": 11.4, "mean_absolute_difference_in_changes_between_members_as_percent_of_their_mean_size": 7.6}}}]}